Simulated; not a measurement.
{"material": "amorphous SiO₂/largely crystalline HfO₂ with an oxide layer of 75% Nb and 25% Ca", "family": "dipole layers between amorphous silica and largely crystalline hafnia", "design": {"dopant": "Ca", "codopant": "Nb", "share": 75}, "added_cations_1e14_per_cm2": {"Ca": 1.81, "Nb": 5.44}, "method": "Learned potentials made this structure. NEP89 quenched the two films, and PET-MAD relaxed them, and then, with every mass set to 25 u, melted the middle of the stack at 5000 K, held it at 3200 K for 4.5 ps, cooled it to 1400 K in 9 ps and then to 100 K, and relaxed it. r²SCAN at 500 eV (PAW, Γ point, dipole correction) then relaxed it for up to 12 steps, towards 0.12 eV/Å. Atoms tagged 0 stayed where the potentials put them, and those tagged 2 moved as one body. The undoped stacks' and crystalline oxides' values were calculated beforehand in the DFT code, with the same PAW files. A threshold shift is the vacuum step of a blank, which is the same stack with a layer of HfO₂, less this stack's.", "check_against_measurements": "This method missed its check: for six elements, differences between mean shifts were 0.32 V off, where 0.25 was allowed and predicting no change gives 0.44. That supports a large change's direction, and not its size. The other quantities are unchecked. No measured shift was compared for Ca. No measured shift was compared for Nb.", "limits": "There is no silicon channel, gate metal or fixed charge, and the layer was put at the interface by hand. The potentials have no explicit long-range electrostatics. PET-MAD's energies favour large dipoles more than r²SCAN's do, so it probably exaggerates differences between layers. The slab's free faces can set its gap. The melt's height is fixed by an assumed volume for each oxide, which the added thickness mostly repeats.", "note": "This is one small glass. Its step scatters from glass to glass by 0.6 to 1.2 V, depending on the layer, so only the mean of many is a prediction. A state's shares are as the DFT code divides it among the atoms, and another division would give other shares.", "zero_of_the_shifts": "The blank only adds HfO₂ to HfO₂, which should shift nothing, yet its vacuum step lies 0.26 ± 0.05 V from that of the stack with no layer, for an unknown cause. So the zero of these shifts is unsure by about that much, and those from the blank were mostly more negative than the measured ones.", "threshold_shift_of_all_cells_V": {"mean": -0.289, "standard_error": 0.073, "cells": 126, "mean_from_the_stack_with_no_layer": -0.029}, "r2SCAN": {"vacuum_step_hafnia_less_silica_eV": -1.695, "slab_gap_eV": 3.234, "highest_filled_state_shares": {"O": 0.95, "Si": 0.04, "Hf": 0.0, "Ca": 0.0, "Nb": 0.01}, "lowest_empty_state_shares": {"O": 0.31, "Si": 0.01, "Hf": 0.06, "Ca": 0.0, "Nb": 0.62}, "threshold_shift_V": 0.727, "largest_force_left_eV_per_angstrom": 0.701, "dopants": {"Ca": {"effective_coordination_number": 4.75, "oxygen_bond_angstrom": 2.344, "share_of_its_oxygens_on_Si": 0.22, "share_of_its_oxygens_on_Hf": 0.44}, "Nb": {"effective_coordination_number": 4.87, "oxygen_bond_angstrom": 1.938, "share_of_its_oxygens_on_Si": 0.21, "share_of_its_oxygens_on_Hf": 0.64}}, "Si_O_Si_bridges": 44, "oxygens_on_one_Si": 8, "O_O_bonds": 0}, "structure_from_the_learned_potentials": {"cell_angstrom": [10.5, 10.5, 30.0], "elements": "O O O Si O O Si O O Si Si Si O O Si Si O Si O Si O Si Si Si O O Si O Si O O O Si Si O O Si O O Si O O Si O O O O O O O O O O Si O Si Si O O Si O O O O O O O O Si O O O O Hf Hf O O O O O O O O Hf Hf O O Hf O O O Hf O O O O Hf Hf O O O O Hf O Hf O O O Hf O Hf Hf O O O O O Hf Hf Hf O O O Hf Hf O O Hf O Hf O O O Hf O Hf O O O O Hf O Hf O Ca Nb O O O O Ca O Nb Nb Nb O O O Nb O O O O O O O Nb O O", "tags": "0110111100111100010000100000110111010111101111010000110011100111100010102121122122212112121111111122221112222122121112211221221112222211211222111111111111111111111111111", "positions_angstrom": [[9.99, 1.163, 5.608], [6.605, 1.373, 10.862], [5.282, 7.34, 18.612], [6.334, 0.602, 7.398], [10.124, 8.26, 9.569], [7.84, 5.28, 12.639], [8.281, 3.844, 12.066], [4.46, 4.856, 16.486], [8.33, 4.993, 8.1], [7.31, 4.896, 9.364], [0.079, 1.594, 9.439], [4.26, 8.444, 10.119], [8.284, 9.686, 10.945], [0.762, 2.589, 10.484], [10.016, 8.405, 7.988], [2.273, 7.023, 7.218], [2.165, 5.665, 6.32], [7.669, 6.652, 11.803], [5.89, 4.426, 8.684], [10.462, 2.546, 6.397], [2.137, 4.033, 8.389], [7.879, 7.685, 6.174], [3.666, 4.266, 12.008], [8.198, 4.75, 6.484], [9.816, 9.944, 7.488], [5.176, 10.099, 6.846], [4.969, 8.501, 7.068], [7.59, 0.715, 6.379], [6.005, 2.048, 12.195], [7.22, 6.278, 10.26], [8.616, 7.689, 7.612], [4.875, 3.183, 11.995], [0.799, 3.835, 11.476], [9.614, 8.736, 11.026], [2.608, 6.528, 8.743], [7.915, 3.838, 10.464], [9.007, 10.452, 6.163], [2.159, 3.713, 12.368], [3.572, 4.763, 10.471], [7.715, 0.473, 10.13], [0.467, 9.41, 11.636], [3.49, 7.952, 6.623], [7.844, 0.541, 17.207], [9.078, 7.453, 11.85], [9.053, 1.333, 9.88], [2.712, 0.275, 11.823], [8.546, 9.016, 5.411], [9.898, 3.739, 12.311], [6.987, 0.029, 8.763], [0.841, 7.789, 7.267], [8.214, 6.169, 5.641], [1.482, 3.083, 6.036], [2.677, 8.902, 9.978], [4.21, 10.249, 12.275], [6.249, 7.796, 6.33], [5.566, 3.624, 7.285], [2.319, 5.158, 9.546], [6.577, 7.47, 12.686], [1.07, 0.322, 9.545], [2.477, 4.132, 6.804], [10.492, 2.224, 7.98], [7.801, 7.486, 19.012], [4.354, 7.273, 11.21], [4.933, 9.736, 10.902], [4.089, 5.428, 13.059], [5.664, 2.043, 7.598], [4.088, 3.887, 6.657], [4.992, 8.235, 8.657], [1.743, 9.975, 10.757], [6.736, 4.058, 6.237], [0.996, 5.162, 10.524], [9.41, 3.754, 6.054], [3.652, 0.455, 22.575], [3.545, 0.508, 17.145], [2.239, 5.712, 23.06], [6.962, 1.91, 17.013], [7.729, 9.35, 20.859], [8.86, 2.213, 24.54], [8.862, 9.209, 24.541], [2.495, 5.78, 20.878], [1.124, 0.462, 22.775], [6.375, 3.963, 22.775], [0.802, 9.213, 24.587], [4.052, 3.821, 20.515], [10.156, 0.461, 24.167], [7.954, 0.385, 18.892], [0.158, 9.173, 14.615], [2.24, 9.212, 23.06], [0.049, 4.03, 18.643], [8.861, 5.713, 24.542], [0.958, 9.146, 17.167], [1.169, 9.21, 19.252], [2.574, 0.42, 18.962], [8.039, 4.419, 18.822], [7.746, 5.74, 20.977], [9.553, 6.27, 16.62], [3.895, 7.456, 20.437], [6.495, 9.201, 19.058], [8.903, 7.456, 22.583], [3.61, 9.21, 24.533], [8.904, 0.457, 22.584], [0.802, 2.213, 24.588], [6.563, 5.829, 19.341], [0.122, 7.453, 19.043], [9.151, 3.988, 20.475], [6.376, 0.464, 22.775], [3.651, 3.959, 22.577], [1.123, 3.962, 22.772], [4.904, 7.462, 24.162], [7.923, 2.116, 20.942], [7.492, 9.213, 23.068], [2.238, 2.213, 23.06], [5.495, 4.063, 18.801], [6.05, 2.212, 24.588], [5.064, 0.177, 18.586], [5.084, 9.131, 20.61], [2.501, 9.155, 20.885], [4.903, 0.461, 24.16], [10.156, 3.961, 24.166], [1.347, 5.766, 19.19], [2.507, 2.16, 20.921], [1.125, 7.461, 22.774], [6.377, 7.463, 22.777], [1.293, 2.223, 19.268], [4.904, 3.962, 24.161], [6.05, 5.712, 24.589], [2.438, 7.323, 15.217], [3.766, 7.004, 16.684], [2.006, 3.592, 15.08], [7.49, 2.213, 23.067], [3.609, 2.21, 24.531], [3.61, 5.713, 24.532], [0.803, 5.711, 24.587], [10.156, 7.461, 24.166], [2.67, 3.874, 19.025], [9.19, 7.484, 20.507], [3.653, 7.458, 22.576], [7.111, 9.574, 17.049], [10.281, 5.65, 20.667], [8.901, 3.96, 22.584], [7.491, 5.713, 23.069], [6.05, 9.214, 24.588], [4.043, 0.437, 20.458], [5.051, 5.703, 20.68], [9.227, 8.572, 16.274], [1.75, 9.062, 15.449], [3.991, 9.002, 13.314], [7.365, 2.725, 12.847], [1.837, 2.108, 17.258], [7.188, 4.633, 16.404], [0.443, 1.628, 15.373], [10.308, 2.314, 20.688], [2.724, 3.816, 16.635], [9.118, 4.599, 17.057], [4.783, 7.211, 13.225], [5.046, 7.116, 15.074], [9.755, 3.433, 15.892], [3.691, 9.042, 16.774], [9.092, 0.59, 20.479], [5.189, 0.861, 12.973], [0.043, 0.53, 19.096], [2.46, 0.341, 15.352], [2.113, 5.585, 17.204], [5.025, 2.138, 20.617], [2.645, 7.475, 18.851], [10.202, 9.291, 20.733], [5.876, 3.496, 17.068], [9.202, 0.487, 16.404], [4.339, 2.351, 16.589]]}, "structure_after_r2SCAN": {"cell_angstrom": [10.5, 10.5, 30.0], "elements": "O O O Si O O Si O O Si Si Si O O Si Si O Si O Si O Si Si Si O O Si O Si O O O Si Si O O Si O O Si O O Si O O O O O O O O O O Si O Si Si O O Si O O O O O O O O Si O O O O Hf Hf O O O O O O O O Hf Hf O O Hf O O O Hf O O O O Hf Hf O O O O Hf O Hf O O O Hf O Hf Hf O O O O O Hf Hf Hf O O O Hf Hf O O Hf O Hf O O O Hf O Hf O O O O Hf O Hf O Ca Nb O O O O Ca O Nb Nb Nb O O O Nb O O O O O O O Nb O O", "tags": "0110111100111100010000100000110111010111101111010000110011100111100010102121122122212112121111111122221112222122121112211221221112222211211222111111111111111111111111111", "positions_angstrom": [[9.99, 1.163, 5.608], [6.689, 1.368, 10.868], [6.063, 7.178, 18.219], [6.334, 0.602, 7.398], [10.167, 8.254, 9.557], [7.807, 5.345, 12.617], [8.262, 3.911, 12.063], [5.295, 4.714, 16.227], [8.33, 4.993, 8.1], [7.31, 4.896, 9.364], [0.107, 1.596, 9.432], [4.266, 8.434, 10.122], [8.289, 9.638, 10.913], [0.72, 2.614, 10.491], [10.016, 8.405, 7.988], [2.273, 7.023, 7.218], [2.165, 5.665, 6.32], [7.67, 6.71, 11.749], [5.89, 4.426, 8.684], [10.462, 2.546, 6.397], [2.137, 4.033, 8.389], [7.879, 7.685, 6.174], [3.677, 4.195, 11.948], [8.198, 4.75, 6.484], [9.816, 9.944, 7.488], [5.176, 10.099, 6.846], [4.969, 8.501, 7.068], [7.59, 0.715, 6.379], [6.044, 2.06, 12.153], [7.257, 6.292, 10.207], [8.616, 7.689, 7.612], [4.832, 3.073, 11.854], [0.77, 3.874, 11.456], [9.639, 8.729, 11.001], [2.608, 6.528, 8.743], [7.904, 3.84, 10.466], [9.007, 10.452, 6.163], [2.148, 3.71, 12.321], [3.567, 4.77, 10.448], [7.75, 0.44, 10.113], [0.465, 9.464, 11.59], [3.49, 7.952, 6.623], [8.674, 0.392, 16.837], [9.129, 7.437, 11.817], [9.1, 1.272, 9.867], [2.756, 0.26, 11.842], [8.546, 9.016, 5.411], [9.878, 3.814, 12.302], [6.987, 0.029, 8.763], [0.841, 7.789, 7.267], [8.214, 6.169, 5.641], [1.482, 3.083, 6.036], [2.693, 8.907, 9.982], [4.285, 10.283, 12.249], [6.249, 7.796, 6.33], [5.566, 3.624, 7.285], [2.31, 5.162, 9.535], [6.545, 7.574, 12.465], [1.161, 0.376, 9.534], [2.477, 4.132, 6.804], [10.492, 2.224, 7.98], [8.591, 7.352, 18.656], [4.29, 7.276, 11.24], [4.961, 9.725, 10.879], [4.258, 5.297, 12.977], [5.664, 2.043, 7.598], [4.088, 3.887, 6.657], [4.992, 8.235, 8.657], [1.775, 9.996, 10.748], [6.736, 4.058, 6.237], [0.982, 5.19, 10.502], [9.41, 3.754, 6.054], [4.497, 0.319, 22.211], [4.328, 0.385, 16.797], [3.084, 5.576, 22.696], [7.804, 1.766, 16.656], [8.567, 9.206, 20.486], [9.705, 2.077, 24.175], [9.707, 9.073, 24.176], [3.315, 5.658, 20.512], [1.969, 0.326, 22.41], [7.22, 3.828, 22.411], [1.647, 9.077, 24.222], [4.893, 3.668, 20.155], [11.001, 0.326, 23.802], [8.784, 0.248, 18.53], [1.036, 8.937, 14.285], [3.085, 9.076, 22.696], [0.874, 3.893, 18.297], [9.706, 5.578, 24.178], [1.823, 9.01, 16.814], [2.002, 9.078, 18.867], [3.386, 0.293, 18.623], [8.862, 4.282, 18.466], [8.563, 5.592, 20.606], [10.407, 6.127, 16.289], [4.715, 7.322, 20.088], [7.324, 9.07, 18.69], [9.748, 7.32, 22.218], [4.455, 9.074, 24.169], [9.749, 0.322, 22.219], [1.647, 2.077, 24.223], [7.375, 5.68, 18.975], [0.912, 7.333, 18.665], [9.975, 3.856, 20.112], [7.221, 0.328, 22.41], [4.496, 3.823, 22.212], [1.968, 3.826, 22.408], [5.748, 7.326, 23.797], [8.752, 1.994, 20.572], [8.337, 9.077, 22.703], [3.083, 2.077, 22.695], [6.344, 3.87, 18.486], [6.895, 2.076, 24.224], [5.862, 0.025, 18.222], [5.924, 8.976, 20.244], [3.342, 9.031, 20.532], [5.748, 0.325, 23.796], [11.001, 3.826, 23.802], [2.143, 5.655, 18.841], [3.343, 2.035, 20.564], [1.97, 7.325, 22.409], [7.222, 7.328, 22.412], [2.114, 2.093, 18.931], [5.748, 3.826, 23.796], [6.895, 5.576, 24.224], [3.33, 7.121, 14.747], [4.611, 6.87, 16.414], [2.878, 3.446, 14.794], [8.335, 2.077, 22.702], [4.454, 2.074, 24.166], [4.456, 5.577, 24.167], [1.648, 5.575, 24.222], [11.001, 7.325, 23.801], [3.496, 3.741, 18.666], [10.001, 7.37, 20.136], [4.498, 7.322, 22.211], [7.928, 9.439, 16.698], [11.1, 5.529, 20.304], [9.746, 3.824, 22.219], [8.336, 5.577, 22.704], [6.895, 9.078, 24.223], [4.868, 0.286, 20.101], [5.874, 5.57, 20.312], [10.157, 8.417, 16.019], [2.652, 8.954, 15.012], [4.126, 9.044, 13.312], [7.335, 2.798, 12.854], [2.65, 1.987, 16.935], [7.99, 4.498, 16.078], [1.261, 1.535, 15.042], [11.135, 2.178, 20.344], [3.558, 3.694, 16.357], [9.918, 4.473, 16.701], [4.809, 7.091, 13.203], [5.788, 6.949, 14.837], [10.56, 3.302, 15.549], [4.462, 8.92, 16.386], [9.931, 0.461, 20.105], [5.276, 0.863, 12.951], [0.86, 0.413, 18.731], [3.196, 0.278, 15.054], [2.943, 5.485, 16.866], [5.849, 1.983, 20.287], [3.443, 7.367, 18.522], [11.033, 9.165, 20.364], [6.702, 3.334, 16.732], [10.04, 0.339, 16.05], [5.161, 2.21, 16.243]]}, "run_times": ["melt and quench of 2 cells with the learned potential PET-MAD, 64 runs (169 atoms): 3,051 to 6,367 s each on 4 vCPUs (AMD EPYC).", "r²SCAN relaxation, 128 runs (169 atoms): 98 to 828 s each on 16 vCPUs (AMD EPYC, Intel Xeon).", "HSE06 single point, 3 runs (169 atoms): 492 to 898 s each on 16 vCPUs (AMD EPYC, Intel Xeon)."]}